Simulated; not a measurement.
{"formula": "Ti2Ni2Ag", "space_group": "P4/mbm", "property": "orbital make-up of the electronic states", "method": {"name": "r²SCAN, with Löwdin's projections of the states", "program": "our DFT code", "known_error": "In our tests on 61 crystals, our DFT code and VASP agreed within 0.05 eV on a centre and 1 point on a share nine times in ten, but another choice of orbitals often changes a share by 10 to 60% of itself, and typically moves a centre by 0.1 eV, or by 0.3 for an early metal's d and 0.7 for a metal's p."}, "notes": ["Our DFT code projects the states on free atoms' orbitals, made orthogonal by Löwdin's method, and our own script averages over energy, so counts and shares are approximate.", "A shell's centre is the mean energy of the middle 80% of its filled states, over all its element's atoms, and its marks are the means around their 10% and 90% points. Its count includes its share of the bonds, so a formally empty shell has one too.", "Energies are from the Fermi level, and states are counted down to −12 eV, or −17 for Ti 3d. A shell may have gaps between its marks, so its centre is a mean and needn't be a level. Weight in a distant band can pull a mark far out, and the centre too.", "Densities of states are of both spins, and are converged to about 5%, except beside narrow peaks and in dips. Those at the Fermi level are averaged over about 0.1 eV, so beside a steep edge they take in its tail.", "The rest of the states lies in shells that aren't named, such as most elements' outer s, or in no orbital, as between the atoms. Most metals' empty p shells aren't projected on, so their neighbours' counts and shares take in part of that weight."], "structure": {"cell": {"a": 6.94, "c": 2.928}, "sites": [["Ti", "4g", 0.1645, 0.6645, 0], ["Ni", "4h", 0.3716, 0.8716, 0.5], ["Ag", "2b", 0, 0, 0.5]], "relaxed_in": "r²SCAN", "starting_structure": "a calculated one from the Alexandria database"}, "values": {"filled_shells": {"Ti 3d": {"electrons_per_atom": 3.0, "centre_eV": -2.15, "lower_mark_eV": -4.6, "upper_mark_eV": -0.3}, "Ni 3d": {"electrons_per_atom": 8.8, "centre_eV": -2.51, "lower_mark_eV": -3.7, "upper_mark_eV": -1.5}, "Ag 4d": {"electrons_per_atom": 9.7, "centre_eV": -5.33, "lower_mark_eV": -5.9, "upper_mark_eV": -3.7}}, "states_at_the_fermi_level_per_eV_per_atom": 0.83, "mean_states_per_eV_per_atom_in_ranges_from_the_fermi_level": {"−1.5 to 0 eV": 0.67, "−0.3 to 0 eV": 0.6, "0 to 0.3 eV": 0.81, "0 to 1.5 eV": 0.94}, "shares_at_the_fermi_level_percent": {"Ti 3d": 62, "Ni 3d": 19, "Ag 4d": 4, "the rest": 15}, "states_at_the_fermi_level_per_eV_per_atom_of_its_element": {"Ti 3d": 1.3, "Ni 3d": 0.39, "Ag 4d": 0.15}}, "ground_state": {"method": "r²SCAN", "program": "our DFT code", "energy_above_hull_meV_per_atom": 40, "magnetic_order": "none"}, "notes_on_the_results": {"notes": ["Within 1.5 eV of the Fermi level the density of states, per eV and atom and averaged over about 0.1 eV, is highest (1.52) at +0.65 eV. It stays above half of that from +0.33 to +0.93 eV. Within 1.5 eV of the Fermi level it is lowest (0.27) at +1.05 eV."]}, "run_times": {"this_property": ["Our DFT code, r²SCAN single point with density of states (10 atoms, 300 k-points, 2,200-point k-mesh for the density of states): 19 s on 16 vCPUs (AMD EPYC)."]}}